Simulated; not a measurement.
{"formula": "VOF", "space_group": "Pmn2_1", "property": "electronic permittivity and Born charges", "method": {"name": "HSE06 perturbation theory, with the ions held, on the structure from r²SCAN+U (U = 1 eV on V), in its magnetic order", "program": "dft", "known_error": "In our tests of HSE06 on 15 magnetic insulators, beside four in which it gave no value or didn't finish, the electronic permittivity was typically 6% from the measured one, and no crystal's mean error was much over 10%, except in two compounds of Eu, whose values were 20 and 51% too high."}, "notes": ["The indices and the reflectance, at normal incidence, hold well below the gap and above the vibrations, and the polarisability is by Clausius and Mossotti's relation. A single permittivity is a mean over directions, and the single index and the reflectance follow from the mean electronic permittivity. The principal indices are listed lowest first, and the birefringence is their spread.", "Tensors have x along a and y in the plane of a and b, and a Born tensor is that of the atom at its site's listed position, with a row for each direction of the field. An element's sites are numbered in the structure's order.", "The remaining notes are on the crystal's structure and ground state.", "In our tests on oxides, the gap in r²SCAN with a U missed measured ones by 0.5 eV on average, and was about as often too wide as too narrow.", "r²SCAN+U can choose the wrong magnetic order, or give one to a crystal that really has none."], "caution": "Some of these results are doubtful; see the notes after them.", "structure": {"cell": {"a": 9.236, "b": 4.639, "c": 4.62}, "sites": [["V", "2a", 0, 0.2274, 0], ["V", "4b", 0.1673, 0.7199, 0.4295], ["O", "2a", 0, 0.926, 0.2683], ["O", "4b", 0.1674, 0.4322, 0.1459], ["F", "2a", 0, 0.5164, 0.6496], ["F", "4b", 0.166, 0.0423, 0.7502]], "relaxed_in": "r²SCAN+U (U = 1 eV on V)", "starting_structure": "a calculated one from the Materials Project"}, "values": {"electronic_permittivity": 4.13, "refractive_index": 2.03, "principal_refractive_indices": [1.954, 2.017, 2.123], "birefringence": 0.169, "reflectance_below_the_gap": 0.116, "electronic_polarisability_Å3_per_formula_unit": 4.02, "electronic_permittivity_tensor": [[4.51, 0, 0], [0, 4.07, 0], [0, 0, 3.82]], "born_charges_e": [{"site": "V1", "mean": 3.76, "tensor": [[4.53, 0, 0], [0, 3.78, -0.78], [0, -0.58, 2.98]]}, {"site": "V2", "mean": 3.65, "tensor": [[3.89, -0.54, 1.05], [-0.63, 3.45, 0.53], [0.93, 0.55, 3.62]]}, {"site": "O1", "mean": -2.34, "tensor": [[-2.63, 0, 0], [0, -2.79, 1.43], [0, 0.75, -1.59]]}, {"site": "O2", "mean": -2.41, "tensor": [[-3.01, -0.29, 0], [-0.14, -2.01, -0.96], [0.64, -1.05, -2.2]]}, {"site": "F1", "mean": -1.3, "tensor": [[-1.31, 0, 0], [0, -1.1, 0.55], [0, 0.69, -1.49]]}, {"site": "F2", "mean": -1.31, "tensor": [[-1.17, -0.16, -0.04], [-0.04, -1.39, -0.7], [0.14, -0.64, -1.37]]}]}, "ground_state": {"method": "r²SCAN+U", "program": "dft", "energy_above_hull_meV_per_atom": 8, "magnetic_order": "ferromagnetic"}, "notes_on_the_results": {"notes": ["Where the gap without exact exchange is narrow or closed, as it is here, HSE06's electronic permittivity can be far off.", "The structure's stability wasn't tested in HSE06. In r²SCAN+U a vibration at Γ is imaginary, at 83i cm⁻¹.", "The remaining notes are on the crystal's structure and ground state.", "The crystal lies 8 meV per atom above another structure of this formula, one from our own calculations in space group Pmn2_1 too but with its atoms arranged differently."]}, "run_times": {"this_property": ["HSE06 single point (18 atoms, 48 k-points, spin-polarised): 4.3 min on 16 vCPUs (Intel Xeon).", "HSE06 DFPT permittivity and Born charges with their ground state (18 atoms, 48 k-points, further k-points of its own for the field's response, spin-polarised): 4.1 min on 32 vCPUs (Intel Xeon).", "Together these used 3.4 vCPU-hours."]}}